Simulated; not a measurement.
{"formula": "SrPu3Br8", "space_group": "R-3m", "property": "magnetic ordering temperature, exchange couplings and magnons", "method": {"name": "r²SCAN linear response, with a classical Monte Carlo", "program": "The DFT code and UppASD 6.0.2", "known_error": "Our tests had too few crystals with such spins to give its error, but a weak ferromagnet's temperature can be over ten times too high."}, "notes": ["These values belong to the calculated collinear order, which may well not be the real one, and another order would have others.", "The spins are turned slightly, with all the electrons free to relax, and the energy is mapped on E = −Σ J e·e over pairs of unit vectors, so a positive J favours parallel spins.", "The response is on a k-mesh of 343 points, with 132 empty bands and a smearing of 0.1 eV.", "The Curie–Weiss temperature is much rougher than an ordering temperature, and can have the wrong sign where couplings compete.", "The remaining notes are on the crystal's structure and ground state.", "A partly filled 5f shell has several states in r²SCAN, and a calculation can end in one that is up to 0.1 eV per atom above the lowest, with another gap and another ranking of the magnetic orders. In our tests, r²SCAN's volumes for metals with moments on plutonium ran from 6% too small to 10% too large. In our tests, r²SCAN put plutonium's dihalides, Pu₂Cl₅ and Pu₂Br₅ 50 to 150 meV per atom below mixtures of the metal and the trihalide. That is doubtful, since a study of the phase diagram of Pu and PuCl₃ found no lower chloride (Los Alamos report LADC-5728).", "The ground state's moments on plutonium are the spins alone, without the orbital moments that spin–orbit coupling brings. The real moments on plutonium, and their order, may be quite different, and in many such metals they vanish.", "DFT can miss strong correlation in the 5f bands of plutonium, so the real states at the Fermi level may be quite different.", "Without a U, r²SCAN+rVV10 can turn an insulating oxide or halide with moments into a metal.", "r²SCAN+rVV10 can give a metal moments that are too large, or that the real one lacks, and can choose the wrong order."], "caution": "Some of these results are doubtful; see the notes after them.", "values": {"curie_temperature_K": null}, "structure": {"cell": {"a": 8.985, "c": 17.748}, "sites": [["Sr", "3a", 0, 0, 0], ["Pu", "9e", 0.5, 0, 0], ["Br", "6c", 0, 0, 0.247], ["Br", "18h", 0.1654, 0.8346, 0.5795]], "relaxed_in": "r²SCAN+rVV10", "starting_structure": "a calculated one from the Alexandria database"}, "ground_state": {"method": "r²SCAN+rVV10", "program": "dft", "energy_above_hull_meV_per_atom": 60, "magnetic_order": "ferromagnetic", "kind_of_order_is_decided_in_this_method": false}, "notes_on_the_results": {"notes": ["Because of the f moments of Pu, none of the figures below is given as a value.", "An oxide or a halide without a gap is often a false metal, whose couplings can be far from the real crystal's.", "In this calculation it is a metal. Its spins are Pu 6.00 μB, with what they induce around them. Spin–orbit coupling is left out, and the functional describes the f moments of Pu badly, so what follows may be far from the truth.", "The chief couplings in meV, each with the first atom's number of such neighbours: Pu–Pu +10.4 (4 at 4.49 Å), +0.24 (4 at 6.46 Å), +0.36 (4 at 8.98 Å), +0.12 (2 at 8.98 Å).", "All of one atom's couplings add up to: Pu +45.5 meV. The model fades them out between 7 and 14 Å, and each sum is of the faded ones, though the chief couplings are given whole.", "In the model this order is stable against every small turn, so no spiral, canting or other order lies lower.", "In a classical Monte Carlo (UppASD) it orders at 106 K, against 176 K in mean field. The Curie–Weiss temperature is +176 K.", "Magnons, by UppASD's linear spin-wave theory without anisotropy: their band is 22 meV wide, and the stiffness D of ħω = Dq² is 45 meV Å², the geometric mean of three principal values that run from 13 to 84. That is an exchange stiffness A of 0.79 pJ/m. The higher magnons would be broadened by the electrons' spin flips.", "The remaining notes are on the crystal's structure and ground state.", "The magnetic order is undecided, since the lowest states are too close to rank with confidence.", "The gap depends on the order: in r²SCAN+rVV10 and on the same k-points, another state, with opposed spins and no net moment, has a gap of 0.21 eV.", "Spin–orbit coupling takes the ground state's density of states at the Fermi level from 0.11 to 0.35 per eV per atom."]}, "run_times": {"this_property": ["r²SCAN single point (12 atoms, 50 k-points, spin-polarised, light settings): 30 s on 4 vCPUs (Intel Xeon).", "r²SCAN single point with exchange couplings (12 atoms, 7×7×7 k-mesh, spin-polarised): 28 min on 16 vCPUs (Intel Xeon).", "UppASD, classical Heisenberg Monte Carlo temperature scan with the model's ground state and spin waves (3 spins and 126 couplings per cell, supercells of some thousands of spins): 18 s on 16 vCPUs (Intel Xeon).", "Together these used 7.5 vCPU-hours."]}}